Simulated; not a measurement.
{"formula": "KTlIn2Te4", "space_group": "I422", "property": "effective masses", "method": {"name": "r²SCAN+rVV10 without spin–orbit coupling or phonons, as the bare bands' conductivity masses, averaged over each edge's carriers at 300 K", "program": "The DFT code and BoltzTraP2 26.3.1", "known_error": "Without spin–orbit coupling, masses in compounds of Tl, Pb, Bi, Po or At can be far off, and in our tests on two lead chalcogenides were about four times the measured ones or more."}, "notes": ["A carrier's mass is the harmonic mean over directions.", "The distance to the next band is the least at one k-point, among the states within 0.1 eV of the edge.", "Spin–orbit coupling on its heavy atoms can change the masses markedly.", "Coordinates of k are in the reciprocal axes of the conventional cell.", "The remaining notes are on the crystal's structure and ground state.", "The gap in r²SCAN+rVV10 is typically 20 to 30% too narrow, by our tests.", "With spin–orbit coupling a gap in r²SCAN+rVV10 is usually too narrow, so it needn't be nearer the real one than the gap without."], "structure": {"cell": {"a": 8.533, "c": 7.273}, "sites": [["K", "2a", 0, 0, 0], ["Tl", "2b", 0, 0, 0.5], ["In", "4c", 0, 0.5, 0], ["Te", "8j", 0.3207, 0.8207, 0.25]], "relaxed_in": "r²SCAN+rVV10", "starting_structure": "a calculated one from the Open Quantum Materials Database"}, "values": {"electron_mass_mₑ": 0.3, "electron_masses_by_direction_mₑ": {"in the ab plane": 0.48, "along c": 0.17}, "electron_density_of_states_mass_mₑ": 0.88, "effective_density_of_conduction_states_at_300_K_per_cm3": 2.1e+19, "conduction_bottom_at": "near k = (0.5, 0.5, 0.26)", "distance_to_the_next_conduction_band_eV": 0.89, "hole_mass_mₑ": 0.83, "hole_masses_by_direction_mₑ": {"in the ab plane": 0.67, "along c": 1.6}, "hole_density_of_states_mass_mₑ": 2.1, "effective_density_of_valence_states_at_300_K_per_cm3": 7.5e+19, "valence_top_at": "near k = (0.21, 0.21, 0)", "distance_to_the_next_valence_band_eV": 0.16}, "ground_state": {"method": "r²SCAN+rVV10", "program": "dft", "energy_above_hull_meV_per_atom": 0, "magnetic_order": "none"}, "run_times": {"this_property": ["r²SCAN+rVV10 single point with band energies, 2 runs (8 atoms, 32 k-points): 10 s (bands at 1 k-point) and 12 s (bands at 27 k-points) on 4 vCPUs (Intel Xeon).", "r²SCAN+rVV10 single point with band energies, 5 runs (8 atoms, 32 k-points): from 16 s (bands at 163 k-points) to 27 s (bands at 320 k-points) on 16 vCPUs, summing to 1.8 min.", "BoltzTraP2, band interpolation and Boltzmann transport (8 atoms, 5 bands, 653 irreducible k-points): 15 s on 4 vCPUs (AMD EPYC).", "Together these used 31 vCPU-minutes."]}}